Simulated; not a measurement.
{"formula": "Sr2Bi2O2S3", "space_group": "C2/m", "property": "point defect", "of": {"defect": "interstitial H"}, "method": {"name": "HSE06 supercell at one k-point, with the atoms held where r²SCAN left them after a search in PBEsol, and corrected for its size", "program": "VASP 6.6.1, with our DFT code for the band gap and the permittivities, and pydefect 0.10.1 for the correction", "known_error": "Hydrogen's levels were 0.09 eV from measured ones on average in eight semiconductors."}, "notes": ["Charges from +1 to −1 were calculated, in a supercell of 54 atoms whose images lie 10.0 Å apart. There, at one mean-value k-point, away from Γ, VASP relaxed eleven defect structures with PBEsol, and then, with r²SCAN, the best at each charge that the defect held. A relaxation stops, often at its first step in the second functional, once it is predicted to gain under 4 meV more in the first or 8 meV in the second, and that gain is counted. One that runs out of steps may have up to 50 meV left. The size correction (after Kumagai and Oba) uses a static permittivity of 12 to 109 by axis.", "Only its likeliest places were calculated, so a lower one may have been missed. Only the nearest neighbours are listed, so longer bonds may be left out.", "The remaining notes are on the crystal's structure and ground state.", "Without spin–orbit coupling, the gap in r²SCAN of a compound of Pb, Bi or Po can be far wider than the real one, as it is in PbTe and Bi₂Te₃.", "With spin–orbit coupling a gap in r²SCAN is usually too narrow, so it needn't be nearer the real one than the gap without."], "values": {"host_band_gap_eV": 2.08, "stable_charges": [1, -1], "transition_levels": [{"charges": "+1/-1", "above_valence_band_eV": 1.82, "below_conduction_band_eV": 0.26}]}, "structure": {"cell": {"a": 13.143, "b": 3.981, "c": 9.514, "beta": 124.19}, "sites": [["Sr", "4i", 0.0981, 0, 0.3913], ["Bi", "4i", 0.3079, 0, 0.8642], ["O", "4i", 0.313, 0, 0.6509], ["S", "2a", 0, 0, 0], ["S", "4i", 0.3705, 0, 0.2865]], "relaxed_in": "r²SCAN", "starting_structure": "a calculated one, made by putting other elements into a structure from the Materials Project or the Crystallography Open Database and relaxing it with the learned potential PET-OMat"}, "ground_state": {"method": "r²SCAN", "program": "our DFT code", "energy_above_hull_meV_per_atom": 0, "magnetic_order": "none"}, "notes_on_the_results": {"notes": ["VASP then ran HSE06 on three of the defect's structures and on the perfect cell, with the atoms held. Those are the states that were stable in r²SCAN or might become so, and the hybrid hasn't tested any other charge. The valence-band top is the perfect cell's highest level, moved by r²SCAN's step from its k-point to the true top, and the gap of 2.1 eV is HSE06's by our DFT code. These values leave out spin–orbit coupling, which narrows the ground state's gap by 0.47 eV.", "As the Fermi level rises through the gap, the defect's charge goes from +1 to −1. (+1/−1) lies 1.82 eV above the valence-band top and 0.26 eV below the conduction-band bottom. It takes more than one electron at once (negative U), and there the charge 0 lies 0.22 eV higher.", "Counting from the valence-band top, the study from r²SCAN's energies, in the same gap, has (+1/−1) at 1.69 eV.", "At a charge of +1, it has 1 O at 0.98 Å. At a charge of −1, it has 3 Bi at 2.27 to 2.35 Å."]}, "run_times": {"this_property": ["Our DFT code, r²SCAN single point (9 atoms, 48 k-points): 7 s on 4 vCPUs (AMD EPYC).", "Our DFT code, HSE06 single point with band energies (9 atoms, 54 k-points, bands at 4 k-points): 1.7 min on 16 vCPUs (Intel Xeon).", "Our DFT code, r²SCAN single point with band energies (9 atoms, 108 k-points, bands at 4 k-points): 9 s on 4 vCPUs (Intel Xeon 6975P-C).", "Our DFT code, r²SCAN DFPT Γ-point phonons, permittivity and Born charges with their ground state (9 atoms, 81 k-points, further k-points of its own for the field's response): 54 s on 16 vCPUs (AMD EPYC).", "Our DFT code, r²SCAN DFPT Γ-point phonons with their ground state (9 atoms, 300 k-points): 41 s on 16 vCPUs (AMD EPYC).", "pydefect, finite-size charge corrections, 13 runs: 1 to 3 s each on 4 vCPUs, summing to 25 s.", "Its runs, timed or not, include those on the perfect crystal, and the semilocal search for the defect's structures."]}}